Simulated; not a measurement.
{"formula": "Rb4FeSe4", "space_group": "P4_2/nmc", "property": "relaxed structure and formation energy", "method": {"name": "r²SCAN+rVV10", "program": "dft"}, "notes": ["A learned potential took the relaxation's first steps, and DFT finished it. No distortion of lower symmetry was looked for, except any that an order of spins or orbitals brings, so the crystal may be unstable against one.", "The hull is built from a list of measured and predicted phases of these elements, in the same method. Most of those were relaxed by a learned potential and then loosely by DFT, which in a few left the potential's cell as it was.", "In our tests the cohesive energies of 22 transition metals missed by 0.4 eV per atom on average, and a compound carries its elements' errors in proportion.", "The formation energy is relative to bcc Rb, ferromagnetic bcc Fe and trigonal Se.", "Our list of phases has no other structure of this formula, so none was compared.", "r²SCAN+rVV10 can give a metal moments that are too large, or that the real one lacks, and can choose the wrong order."], "caution": "Some of these results are doubtful; see the notes after them.", "structure": {"origin_choice": 2, "cell": {"a": 9.517, "c": 6.963}, "sites": [["Rb", "8g", 0.25, 0.0235, 0.591], ["Fe", "2a", 0.75, 0.25, 0.75], ["Se", "8g", 0.25, 0.5377, 0.0816]], "relaxed_in": "r²SCAN+rVV10", "before_relaxation": {"source": "a calculated one from the Alexandria database", "space_group": "P4_2/nmc", "origin_choice": 2, "cell": {"a": 9.683, "c": 7.12}, "sites": [["Rb", "8g", 0.25, 0.0223, 0.5869], ["Fe", "2a", 0.75, 0.25, 0.75], ["Se", "8g", 0.25, 0.5412, 0.0809]]}}, "values": {"formation_energy_eV_per_atom": -1.054, "energy_above_hull_meV_per_atom": 70, "cohesive_energy_eV_per_atom": 3.17, "band_gap_eV": 0.0, "states_at_fermi_level_per_eV_per_atom": 0.26, "unenhanced_sommerfeld_coefficient_mJ_per_K2_per_mol_of_atoms": 0.61, "density_g_per_cm3": 3.76, "volume_Å3_per_atom": 35.03, "magnetic_order": "ferromagnetic", "kind_of_order_is_decided_in_this_method": true, "net_moment_μB_per_formula_unit": 4.0, "dimensions_of_bonding": 3, "is_polar": false, "nearest_neighbours_Å": {"Fe–Se": 2.34, "Rb–Se": 3.47}, "neighbours": {"Rb": "6 Se at 3.47 to 3.59 Å and 1 Fe at 3.52 Å [RbSe₆ octahedron, angles 63 to 104°]", "Fe": "4 Se at 2.34 Å [FeSe₄ tetrahedron, angles 105 to 120°]", "Se": "1 Fe at 2.34 Å and 6 Rb at 3.47 to 3.59 Å"}, "lowest_mixture_of_other_formulas": [{"formula": "Rb3FeSe3", "space_group": "P2_1/c", "share_of_atoms": 0.778, "formation_energy_eV_per_atom": -1.126, "structure_is_by_analogy": true}, {"formula": "Rb2Se2", "space_group": "Pbam", "share_of_atoms": 0.222, "formation_energy_eV_per_atom": -1.117, "structure_is_by_analogy": true}], "energy_above_that_mixture_meV_per_atom": 70}, "notes_on_the_results": {"notes": ["The states at the Fermi level are averaged over about 0.1 eV. Its bands overlap so little that this average may be what gives it most of them, so they and the Sommerfeld coefficient are only rough.", "The relaxed crystal is itself among the listed phases, one from Alexandria.", "The Fe ions lie on a symmetry axis and, by a rough count from the net moment, may have their d level partly filled. Uniform strains that split it led to no clearly lower state, but no run started from a Jahn–Teller distortion that alternates from ion to ion. So r²SCAN+rVV10 could have missed a gap that needs such a distortion, or an order of the orbitals or charges.", "It has no gap, as the valence and conduction bands overlap, by at least 0.03 eV."], "on_the_method": {"known_error": "On compounds with a large volume per atom in our tests, it missed measured formation enthalpies by 0.06 eV per atom and volumes by 1.7% on average. Its competing phases and elements may have used any of our builds. Put on one zero, their energies agreed within 0.13 meV per atom in nine of ten, but about one magnetic run in fifty ended in another state."}}, "run_times": {"relaxation_and_ground_state": ["The learned potential PET-OMat, first guess at the structure, which DFT may not use (18 atoms): 11 s on 4 vCPUs (AMD EPYC).", "r²SCAN+rVV10 single point, 12 runs: from 14 s (18 atoms, 24 k-points, spin-polarised, light settings) to 78 s (36 atoms, 36 k-points, spin-polarised, light settings) on 4 vCPUs, summing to 7.0 min.", "r²SCAN+rVV10 single point (72 atoms, 24 k-points, spin-polarised, light settings): 6 s on one H100 GPU.", "r²SCAN+rVV10 relaxation (18 atoms, 72 k-points, spin-polarised, 6 steps): 4.9 min on 4 vCPUs (AMD EPYC 7R43).", "r²SCAN+rVV10 relaxation, 3 runs (spin-polarised): from 4 s (18 atoms, 144 k-points, 2 steps) to 18 s (72 atoms, 64 k-points, 4 steps) on one H100 GPU, summing to 30 s.", "r²SCAN+rVV10 relaxation, 2 runs (spin-polarised): 36 s (18 atoms, 256 k-points, 2 steps) and 2.5 min (36 atoms, 128 k-points, 4 steps) on 16 vCPUs (Intel Xeon).", "r²SCAN+rVV10 single point with band energies (18 atoms, 256 k-points, bands at 57 k-points, spin-polarised): 4 s on one H100 GPU.", "r²SCAN+rVV10 single point with band energies (18 atoms, 256 k-points, bands at 11 k-points, spin-polarised): 35 s on 16 vCPUs (AMD EPYC).", "r²SCAN+rVV10 single point with band energies, 2 runs (18 atoms, 256 k-points, spin-polarised): 2.5 min (bands at 9 k-points) and 2.9 min (bands at 15 k-points) on 4 vCPUs (Intel Xeon).", "Together these used 2.1 vCPU-hours and 41 s of an H100."]}}